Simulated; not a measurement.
{"formula": "Cs2RbK(TeO3)2", "space_group": "P-3m1", "property": "band gap", "method": {"name": "HSE06, without phonons or spin–orbit coupling, but for the values that name the coupling", "program": "dft", "known_error": "In our tests on crystals other than halides to which it gave 4 to 6 eV, HSE06 missed 14 measured band gaps by 0.4 eV on average, nearly always too narrow, and 28 edges of absorption by as much, either way."}, "notes": ["The change that spin–orbit coupling makes to the gap is from HSE06 made self-consistent with it."], "structure": {"cell": {"a": 6.514, "c": 7.702}, "sites": [["Cs", "2d", "1/3", "2/3", 0.3584], ["Rb", "1a", 0, 0, 0], ["K", "1b", 0, 0, 0.5], ["Te", "2d", "1/3", "2/3", 0.8361], ["O", "6i", 0.1862, 0.8138, 0.7276]], "relaxed_in": "r²SCAN", "starting_structure": "a calculated one from the Open Quantum Materials Database"}, "values": {"band_gap_eV": 4.67, "gap_type": "indirect", "valence_top_at": "L", "conduction_bottom_at": "K", "least_direct_gap_eV": 4.81, "least_direct_gap_at": "H", "band_gap_with_spin_orbit_eV": 4.67, "least_direct_gap_with_spin_orbit_eV": 4.81}, "ground_state": {"method": "r²SCAN", "program": "dft", "energy_above_hull_meV_per_atom": 0, "band_gap_eV": 3.84, "band_gap_with_spin_orbit_eV": 3.84, "magnetic_order": "none"}, "notes_on_the_results": {"notes": ["The remaining notes are on the crystal's structure and ground state.", "The crystal's relaxation began in space group P321 with 12 atoms in the primitive cell, and ended within 0.03 Å of the higher symmetry of space group P-3m1."]}, "run_times": {"this_property": ["HSE06 single point with band energies, 2 runs (12 atoms, 18 k-points): 18 s (bands at 1 k-point) and 48 s (bands at 3 k-points) on 16 vCPUs (Intel Xeon).", "HSE06+SOC single point with band energies (12 atoms, 18 k-points, bands at 1 k-point): 2.2 min on 16 vCPUs (Intel Xeon).", "Together these used 53 vCPU-minutes."]}}